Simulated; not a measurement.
{"formula": "Co2ZrGe4O12", "space_group": "P4/nbm", "property": "a calculation that gave no result", "of": {"calculation": "magnetocrystalline anisotropy", "settings": {"functional": "r2SCAN", "self-consistent": false}}, "method": {"name": "magnetocrystalline anisotropy, for the crystal as relaxed in r²SCAN+U (U = 2.3 eV on Co)", "program": "dft"}, "notes": ["The remaining notes are on the crystal's structure and ground state.", "In our tests on oxides, the gap in r²SCAN with a U missed measured ones by 0.5 eV on average, and was about as often too wide as too narrow.", "r²SCAN+U can choose the wrong magnetic order, or give one to a crystal that really has none."], "structure": {"origin_choice": 2, "cell": {"a": 9.583, "c": 4.789}, "sites": [["Co", "4e", 0, 0, 0], ["Zr", "2a", 0.25, 0.25, 0], ["Ge", "8l", 0.5169, 0.25, 0.5], ["O", "8m", 0.1272, 0.8728, 0.3254], ["O", "16n", 0.0728, 0.1639, 0.2365]], "relaxed_in": "r²SCAN+U (U = 2.3 eV on Co)", "starting_structure": "a calculated one from the Open Quantum Materials Database"}, "ground_state": {"method": "r²SCAN+U", "program": "dft", "energy_above_hull_meV_per_atom": 0, "magnetic_order": "antiferromagnetic"}, "notes_on_the_results": {"notes": ["The anisotropy is not settled, since the spins' response to spin–orbit coupling comes out unstable. An unstable response may be the method's fault, or the calculated collinear order may be no minimum."]}, "run_times": {"this_calculation": ["r²SCAN single point with force-theorem magnetic anisotropy, stopped by an error, 3 runs (38 atoms, 45 k-points, spin-polarised): 1.8 to 4.6 min each on 16 vCPUs (AMD EPYC), summing to 9.7 min."]}}